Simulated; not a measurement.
{"formula": "Mg3Cd", "space_group": "P6_3/mmc", "property": "sound speeds, the Debye temperature, and rough estimates of the thermal conductivity", "method": {"name": "Christoffel's equation for sound, starting from the crystal as relaxed in LDA", "program": "dft", "run_in": "LDA", "by_quantity": ["Debye temperature, longitudinal speed of sound, transverse speed of sound: LDA, from the elastic constants"], "in_general": "The elastic constants, from strained cells in the ground state's own method, give the speeds and the Debye temperature. Cahill's model gives the conductivity of a glass, and Slack's formula a rough one for the crystal, with no scattering calculated and the anharmonicity guessed from Poisson's ratio. In our test on 51 measured crystals, with r²SCAN's elastic constants, Slack's was typically off by a factor of 2.6, either way. The ground state's own program gives the stresses. Our own scripts fit the elastic constants to them, and apply the published formulas."}, "structure": {"cell": {"a": 6.18, "c": 4.882}, "sites": [["Mg", "6h", 0.8309, 0.6618, 0.25], ["Cd", "2c", "1/3", "2/3", 0.25]], "relaxed_in": "LDA", "starting_structure": "a calculated one from the Materials Project"}, "values": {"longitudinal_sound_speed_of_a_polycrystal_in_km/s": 4.6, "shear_sound_speed_of_a_polycrystal_in_km/s": 2.53, "Debye_mean_of_the_sound_speeds_in_km/s": 2.81, "highest_sound_speed_in_any_direction_in_km/s": 4.81, "lowest_sound_speed_in_any_direction_in_km/s": 2.27, "acoustic_impedance_of_a_polycrystal_in_MRayl": 17.6, "Debye_temperature_from_the_elastic_constants_in_K": 307, "least_lattice_thermal_conductivity_at_300_K_by_Cahill's_model_in_W/(m_K)": 0.67, "lattice_thermal_conductivity_at_300_K_by_Slack's_formula_in_W/(m_K)": null}, "notes_on_the_results": {"notes": ["Sound, from the elastic constants by the DFT code's LDA: in a polycrystal 4.60 km/s lengthwise and 2.53 in shear, from a bulk modulus of 48.4 GPa, a shear modulus of 24.3 GPa and a density of 3.81 g/cm³. Its acoustic impedance is 17.6 MRayl.", "The three waves' speeds in km/s are 4.44, 2.74 and 2.27 along a; 4.81, 2.74 and 2.74 along c. Over all directions they range from 2.27 to 4.81.", "Debye temperature: 307 K, from a mean speed of 2.81 km/s, which is over the single crystal's directions and weights the slowest waves most.", "Cahill's model gives 0.67 W/(m K) at 300 K for the conductivity that its lattice would have as a glass, which is roughly the least that it could have.", "In LDA it is a metal, whose electrons carry and scatter heat, so Slack's estimate is left out."]}, "run_times": {"this_calculation": ["LDA relaxation in a fixed cell for the elastic constants, 4 runs (8 atoms, 1,694 k-points): from 22 s (3 steps) to 62 s (4 steps) on 16 vCPUs (Intel Xeon), summing to 2.7 min."]}}